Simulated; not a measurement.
{"formula": "Sc4TiAs5", "space_group": "I4/m", "property": "plasma frequency and Fermi velocity", "method": {"name": "r²SCAN", "program": "The DFT code and BoltzTraP2 26.3.1", "known_error": "In our tests on 28 metals, its plasma frequencies missed the measured ones by 13% in the median and were mostly too high, most of all in the magnets Fe and FeSn, at 1.7 and 2.6 times the measured."}, "notes": ["BoltzTraP2 interpolated the bands from 395 irreducible k-points. The sums over the Fermi surface are at 300 K, without spin–orbit coupling. The plasma frequency is Drude's, unscreened. All electrons are taken to have one mean free path λ, which isn't calculated. Correlations that make electrons heavier are left out."], "structure": {"cell": {"a": 8.546, "c": 5.408}, "sites": [["Sc", "8h", 0.1996, 0.4029, 0], ["Ti", "2a", 0, 0, 0], ["As", "2b", 0, 0, 0.5], ["As", "8h", 0.0981, 0.7075, 0]], "relaxed_in": "r²SCAN", "starting_structure": "a calculated one from the Alexandria database"}, "values": {"plasma_frequency_eV": 3.14, "rms_fermi_velocity_1e5_m_per_s": 5.17, "resistivity_times_mean_free_path_1e-16_ohm_m2": 26.3, "lowest_plasma_frequency_eV": 3.05, "highest_plasma_frequency_eV": 3.31, "resistivity_times_mean_free_path_along_best_axis_1e-16_ohm_m2": 24.2, "resistivity_times_mean_free_path_along_worst_axis_1e-16_ohm_m2": 27.5}, "ground_state": {"method": "r²SCAN", "program": "dft", "energy_above_hull_meV_per_atom": 29, "magnetic_order": "none"}, "notes_on_the_results": {"notes": ["The plasma frequency is 3.05 eV in the ab plane and 3.31 along c, with a root mean square of 3.14. On their own k-mesh, these sums have 0.28 states per eV and atom at the Fermi level.", "The resistivity times λ is 27.5 × 10⁻¹⁶ Ω m² in the ab plane and 24.2 along c, with a harmonic mean of 26.3."]}, "run_times": {"this_property": ["r²SCAN single point with band energies (10 atoms, 256 k-points, bands at 56 k-points): 17 s on 4 vCPUs (AMD EPYC).", "r²SCAN single point with band energies, 4 runs (10 atoms, 256 k-points): from 12 s (bands at 168 k-points) to 16 s (bands at 320 k-points) on 16 vCPUs (AMD EPYC), summing to 59 s.", "BoltzTraP2, band interpolation and Boltzmann transport, 3 runs (10 atoms, 7 bands): from 3 s (56 irreducible k-points) to 5 s (168 irreducible k-points) on 4 vCPUs (AMD EPYC), summing to 12 s.", "Together these used 18 vCPU-minutes."]}}